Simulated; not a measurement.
{"step": "ZrI4* + AlCl2* → AlCl2I* + ZrI3*", "face": "D0₂₃-ZrAl₃(110)", "about": "Part of a network of reactions for the thermal atomic layer deposition of ZrAl3 on itself. The slab was cut from the crystal at rev-vdW-DF2's lattice (a = 4.007, c = 17.296 Å), and is 8.6 Å thick, with its lowest 57% of atoms held and Al outermost. In rev-vdW-DF2 it had the lowest surface energy of 26 endings of 5 low-index faces that aren't polar, each in its smallest cell, at chemical potentials midway between those of the film's equilibria with its two neighbouring solids. In rev-vdW-DF2's tests of this slab with Cl, CO and an adatom, a finer k-mesh than the energies' moved an energy of adsorption by up to 0.03 eV (1.9%), a wider cell (where the site was the same) by 0.01 eV (0.7%), and more held layers by 0.05 eV (3.6%), where the percentages are of those energies' mean size. The film is taken to be this form of the crystal, though it may grow in another, or be amorphous.", "method": "Plane-wave PAW DFT in our DFT code. rev-vdW-DF2 made the structures and vibrations, from starts that learned potentials proposed, and r²SCAN+rVV10, optB88-vdW and RPBE are single points on those structures. optB88-vdW is close kin to rev-vdW-DF2, so their agreement shows little, and RPBE has no dispersion, so it binds large fragments too weakly. A star marks what is adsorbed. Each fragment is alone in its cell on a clean face, where a film that grows is crowded and rough. Energies are electronic, with no zero-point energy unless they say so. The slab is Al110Zr30, with its lowest 80 atoms held, in a cell of 2.45 nm² by 25 Å, with a dipole correction. Its k-mesh is 2×2 shifted for structures and 2×2 shifted for energies, which are extrapolated from a Gaussian smearing of 0.2 eV. Each energy had a search for lower electronic states. rev-vdW-DF2's also tested for a magnet, and the other methods have spin only where it found one. Wavenumbers are with the slab held still, so by the reduced mass the stretch of a bond to one of its atoms is too low, by up to about half where that atom is much the lighter. Reactants and products are each at their lowest found, and apart, from runs that aren't among those timed here. For a metal complex that any cycle doses, a whole silane, H2, O2, O3 and N2O, that is only among the forms in which it lands from the gas. Atoms count as bonded within 1.22 times the sum of their covalent radii plus 0.1 Å, and hollows of different stacking aren't told apart.", "search": "The learned potential PET-MAD began 18 scans and 40 guesses with the bonds half made, and refined the lowest, which it also tried at 24 other places. Another learned potential climbed from 32 copies of the lowest tops. DFT tried 3 of the lowest paths, and a lower one may exist. Moves between sites and conformers are taken to be faster than the step. One calculator jumped between all these structures, which is the likely cause of any warning on its trajectory's energy.", "known_errors": ["Against 15 barriers of small molecules on Ru, Rh, Ir and NiAl, derived from measurements (three are those of functionals that match molecular beams, one of them RPBE), the mean absolute error was 0.41 eV (46% of the mean size) in rev-vdW-DF2, 0.50 (55%) in r²SCAN+rVV10, 0.35 (39%) in optB88-vdW and 0.16 (18%) in RPBE. On average rev-vdW-DF2 put the 7 from the gas 0.56 eV (77%) too low, the 5 splittings on the surface 0.29 eV (31%) too low and the 3 recombinations 0.28 eV (22%) too high. In rev-vdW-DF2, 29 differences between them of over 0.2 eV (0.87 on average) were 58% off, and 86% had the right sign. So rev-vdW-DF2 missed our pass mark (0.2 eV and 25%, with differences under 50% off and 85% right in sign). RPBE met it. Trends between faces are barely tested. No measured case had a halogen, a precursor or a large ligand, or was on Mo or a silicide.", "In all 26 whole reactions that were checked against tabulated enthalpies (of metal halides, carbonyls and RuO₄), all four methods put the way from the gaseous precursor to the film too far uphill, by a mean 1.6 to 1.9 eV a molecule (47% to 57% of the mean size). Their spread doesn't show this error, and how it's shared among the steps is unknown.", "A random 162 steps were searched again on PET-MAD alone, about three times as hard and from another seed. In rev-vdW-DF2 its top was over 0.1 eV lower (about 14% of a typical barrier) in 24, and that much higher in 11. Only 10 of the lower ones were converged saddles that lead to the products, and those were at most 0.5 eV lower.", "As a test of the program alone, VASP made r²SCAN+rVV10 single points on the same structures for 1099 steps of smaller fragments without spin. Its barriers differed from our DFT code's by a mean 0.004 eV (0.6% of their mean size), and by at most 0.03."], "outcome": "The top is a saddle that was converged on DFT's forces, with a negative curvature along its mode. DFT relaxations from its two sides gave the structures before and after it. Those could stop at 0.05 eV/Å, so either may be a shelf and no true minimum.", "top_above_the_reactants_eV": {"rev-vdW-DF2": 0.39, "r²SCAN+rVV10": 0.44, "optB88-vdW": 0.38, "RPBE": 0.41, "range": "0.06 eV, 15% of their mean size (0.06 eV without RPBE)"}, "reaction_energy_eV": {"rev-vdW-DF2": 0.19, "r²SCAN+rVV10": 0.18, "optB88-vdW": 0.19, "RPBE": 0.1, "range": "0.09 eV, 55% of their mean size (0.01 eV without RPBE)", "signs": "agree"}, "rates": {"about": "By transition-state theory, at kT/h over the highest in free energy of the top and the two sides, with no tunnelling, diffusion or count of equivalent paths. Where two fragments meet, a constant is per site, and is to be multiplied by both coverages. The adsorbate's atoms vibrate harmonically on a rigid slab, with imaginary modes and those under 50 cm⁻¹ raised to that, which understates the entropy of what is loosely bound.", "°C": [200, 300, 400], "forward": {"rev-vdW-DF2_zero_point_change_to_the_top_eV": -0.01, "rev-vdW-DF2_prefactor_over_the_top_at_300_°C_per_s": "2.7e+12", "log10_rate_constant_per_s": {"rev-vdW-DF2": [8.3, 9.0, 9.6], "r²SCAN+rVV10": [7.9, 8.7, 9.2], "optB88-vdW": [8.4, 9.1, 9.6], "RPBE": [8.1, 8.9, 9.4], "range": [0.5, 0.4, 0.4], "range_without_RPBE": [0.5, 0.4, 0.4]}}, "backward": {"rev-vdW-DF2_zero_point_change_to_the_top_eV": -0.01, "rev-vdW-DF2_prefactor_over_the_top_at_300_°C_per_s": "2.4e+12", "log10_rate_constant_per_s": {"rev-vdW-DF2": [10.3, 10.6, 10.9], "r²SCAN+rVV10": [9.7, 10.2, 10.5], "optB88-vdW": [10.4, 10.7, 11.0], "RPBE": [9.1, 9.7, 10.1], "range": [1.3, 1.0, 0.9], "range_without_RPBE": [0.7, 0.5, 0.5]}}}, "in_rev-vdW-DF2": {"apart": {"ZrI4*": "Zr to 4 Al and 1 Zr; I to 1 Al (×4)", "AlCl2*": "Al to 4 Al and 1 Zr; Cl to 1 Al", "AlCl2I*": "Al to 3 Al and 1 Zr; Cl to 1 Al (×2); I to 1 Al", "ZrI3*": "Zr to 5 Al; I to 1 Al (×3)"}, "along_the_path": {"before": {"eV_against_the_top_on_the_structures_mesh": -0.34, "parting_Zr1–I3_Å": 2.95, "forming_I3–Al6_Å": 4.81, "bonded": "Zr to 4 Al and 1 Zr; I to 1 Al (×4); Al to 4 Al and 1 Zr; Cl to 1 Al"}, "top": {"eV_against_the_top_on_the_structures_mesh": 0.0, "parting_Zr1–I3_Å": 4.61, "forming_I3–Al6_Å": 2.97, "bonded": "Zr to 4 Al and 1 Zr; I to 1 Al (×4); Al to 4 Al and 1 Zr; Cl to 1 Al (×2)"}, "after": {"eV_against_the_top_on_the_structures_mesh": 0.0, "parting_Zr1–I3_Å": 4.78, "forming_I3–Al6_Å": 2.83, "bonded": "Zr to 4 Al and 1 Zr; I to 1 Al (×4); Al to 4 Al and 1 Zr; Cl to 1 Al (×2)"}}, "at_the_top": {"bonds_to_the_slab_Å": {"Zr1–Zr(s)": [2.99], "Zr1–Al(s)": [3.03, 3.1, 3.14, 3.2], "I2–Al(s)": [3.06], "I3–Al(s)": [2.74], "I4–Al(s)": [2.81], "I5–Al(s)": [2.89], "Al6–Zr(s)": [2.76], "Al6–Al(s)": [2.83, 2.94, 2.97, 3.14], "Cl7–Al(s)": [2.69], "Cl8–Al(s)": [2.55]}, "own_bonds_Å": {"Zr1–I2": 2.79, "Zr1–I4": 2.88, "Zr1–I5": 2.85, "I3–Al6": 2.97, "Al6–Cl7": 2.24, "Al6–Cl8": 2.27}, "bader_charge_e": -1.77, "bader_charges_e": {"Zr1": 1.25, "I2": -0.55, "I3": -0.67, "I4": -0.62, "I5": -0.58, "Al6": 1.1, "Cl7": -0.85, "Cl8": -0.86}, "work_function_eV": {"clean": 4.21, "with_it": 4.42}, "d_band_centre_of_the_bonded_atoms_when_clean_eV": 1.24, "largest_move_of_a_slab_atom_Å": 0.12, "wavenumbers_cm-1": "18i 18 26 29 38 41 43 52 56 66 75 76 95 97 103 117 128 156 164 165 183 200 364 397", "structure_Å": "Zr1 0.00 0.00 1.53; I2 2.57 -0.11 2.61; I3 1.55 -4.21 2.57; I4 -2.23 -1.27 2.85; I5 -0.66 2.56 2.61; Al6 2.38 -6.75 1.27; Cl7 4.26 -6.75 2.49; Cl8 0.71 -7.91 2.27; Zr(s) -0.10 -0.25 -1.44; Al(s) -2.41 -1.36 0.05; Al(s) -0.04 -2.79 -0.05; Al(s) -0.15 2.46 -0.23; Al(s) 2.36 0.91 -0.27; Al(s) 2.51 -4.23 0.00; Zr(s) 2.58 -6.76 -1.49; Al(s) 4.91 -5.75 0.07; Al(s) 2.66 -9.42 -0.37; Al(s) 0.14 -7.94 -0.22"}}, "notes": ["Whatever has over nine atoms other than H, or touched its own image, is in a wider cell than the rest. Each energy is taken against its own cell's clean slab."], "run_times": ["a search for a fragment's poses with the learned potential PET-MAD (145 atoms): 1,562 s on 16 vCPUs (Intel Xeon).", "a search for a step's saddles with the learned potential PET-MAD (148 atoms): 2,987 s on 16 vCPUs (Intel Xeon).", "rev-vdW-DF2 search for a saddle and its ends in our DFT code, with the learned potential PET-MAD choosing the steps, 2 runs (148 atoms): 1,124 to 2,594 s each on 16 vCPUs (AMD EPYC, Intel Xeon).", "rev-vdW-DF2 relaxation of a slab in our DFT code (140 atoms): 65 s on 16 vCPUs (AMD EPYC).", "rev-vdW-DF2 single point on a slab in our DFT code, with a search for lower electronic states, 3 runs (140 to 148 atoms): 113 to 426 s each on 16 vCPUs (AMD EPYC, Intel Xeon).", "r²SCAN+rVV10 single point on a slab in our DFT code, with a search for lower electronic states, 2 runs (140 to 148 atoms): 155 to 252 s each on 16 vCPUs (AMD EPYC, Intel Xeon).", "optB88-vdW single point on a slab in our DFT code, with a search for lower electronic states, 2 runs (140 to 148 atoms): 55 to 93 s each on 16 vCPUs (AMD EPYC, Intel Xeon).", "RPBE single point on a slab in our DFT code, with a search for lower electronic states, 2 runs (140 to 148 atoms): 46 to 53 s each on 16 vCPUs (AMD EPYC, Intel Xeon).", "searches for saddles and their ends with a learned potential, and not DFT (148 atoms): 30 s on one shared H100.", "rev-vdW-DF2 force constants of an adsorbate by finite differences in our DFT code, 2 runs (148 atoms): 545 to 639 s each on 16 vCPUs (AMD EPYC)."]}